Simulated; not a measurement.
{"formula": "ZnBr2", "space_group": "I4_1/acd", "property": "relaxed structure and ground state", "method": {"name": "PBEsol", "program": "VASP 6.6.1", "in_general": "The crystal is relaxed with density functional theory in VASP, a plane-wave PAW code, using PBEsol, a GGA functional, with spin. DFT starts from a learned potential's guess (PET-MAD or PET-OMat) where that lies near the starting structure, and from the starting structure too where the guess goes far. A few collinear magnetic orders are tried wherever a moment survives, and the relaxation keeps the starting symmetry unless such an order lowers it. All this is at 0 K, for perfectly ordered crystals, without zero-point energy, spin–orbit coupling, a Hubbard U or long-range dispersion forces. VASP gives the energies, forces and stresses, and our own optimiser moves the atoms and the cell, with the stress corrected for the finite cutoff."}, "values": {"volume_Å3_per_atom": 31.13, "density_g_per_cm3": 4.0, "formation_energy_eV_per_atom": -0.861, "band_gap_eV": 3.34, "least_direct_gap_eV": 3.34, "magnetic_order": "none"}, "structure": {"origin_choice": 2, "cell": {"a": 11.86, "c": 21.248}, "sites": [["Zn", "32g", 0.1001, 0.1247, 0.3117], ["Br", "16d", 0, 0.25, 0.0076], ["Br", "16e", 0.2167, 0, 0.25], ["Br", "32g", 0.0249, 0.0136, 0.8753]], "relaxed_in": "PBEsol", "starting_structure": "a measured one from the Crystallography Open Database", "before_relaxation": {"space_group": "I4_1/acd", "origin_choice": 2, "cell": {"a": 11.389, "c": 21.773}, "sites": [["Zn", "32g", 0.1112, 0.1243, 0.3123], ["Br", "16d", 0, 0.25, 0.0043], ["Br", "16e", 0.2366, 0, 0.25], ["Br", "32g", 0.0135, 0.0028, 0.8754]]}}, "measured": ["Measured at an unlisted temperature: a = 11.389 Å and c = 21.773 Å (Zeitschrift für Kristallographie 166, 189, 1984; COD 8104393). The relaxed volume is 5.8% larger. In the measured cell, the relaxed fractional coordinates put every atom within 0.23 Å of its measured place."], "notes_on_the_results": {"notes": ["Relaxed ZnBr₂: space group I4_1/acd, 48 atoms in the primitive cell, 31.13 Å³ per atom, 4.00 g/cm³", "Neighbours: Zn has 4 Br (1 at 2.40 and 3 at 2.41 Å) [ZnBr₄ tetrahedron, angles 103 to 112°]. Br1 has 2 Zn at 2.41 Å (104° apart). Br2 has 2 Zn at 2.41 Å (110° apart). Br3 has 2 Zn at 2.40 and 2.41 Å (104° apart). The shortest Zn–Zn distance is 3.80 Å.", "DFT ends in this structure both from the starting structure and from a learned potential's guess.", "Formation energy: −0.861 eV per atom, from hcp Zn (space group P6_3/mmc) and solid Br₂ (space group Cmce).", "Magnetism: no moments survive from a start with parallel spins.", "Band gap (PBEsol): 3.34 eV, direct, at Γ."]}, "run_times": {"this_calculation": ["The learned potential PET-MAD, first guess at the structure, which DFT may not use (48 atoms): 23 s on 4 vCPUs (AMD EPYC).", "VASP, PBEsol single point, 3 runs (48 atoms): from 5.6 min to 6.1 min (both of those: 9 k-points, spin-polarised, light settings) on 32 vCPUs, summing to 18 min.", "The learned potential PET-OMat, finite-difference Hessian to precondition DFT's relaxation, 2 runs (48 atoms): 11 to 13 s each on 4 vCPUs (AMD EPYC).", "VASP, PBEsol relaxation, 2 runs (48 atoms, 5 steps): 15 min (9 k-points) and 16 min (4 k-points) on 32 vCPUs.", "VASP, PBEsol single point with band energies (48 atoms, 2×2×2 k-mesh, bands at 23 k-points): 14 min on 32 vCPUs (Intel Xeon).", "Together these used 33 vCPU-hours."]}}